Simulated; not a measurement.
{"guest": "H", "face": "RuAl(100)", "about": "H in place of Al, from the face inwards. That bears on whether it gathers at the face of a growing film of RuAl, or is buried in it. The face was cut from the crystal with a = 2.99 Å, with Al outermost.", "method": "Plane-wave PAW DFT in VASP 6.6.1, with its usual datasets at 450 eV. rev-vdW-DF2 made the structures, from the proposals of the learned potential PET-MAD. RPBE, BEEF-vdW and r²SCAN+rVV10 are single points on those, with all lengths scaled to each one's own lattice. The face is an ideal one, in a small cell with no other defect, and energies are electronic unless they say otherwise. The slab is Al40Ru32, 11.8 Å thick with its lowest 24 atoms held, in a cell of 0.72 nm² by 25.5 Å. Its k-mesh is 3×3 for structures and 4×4 shifted for energies, which are extrapolated from a Gaussian smearing of 0.2 eV, and have a dipole correction. The slab's runs have no spin, and each state was tested for a magnet from one start in rev-vdW-DF2. Against rev-vdW-DF2's, lengths are +1.0% in RPBE, +0.6% in BEEF-vdW, -0.4% in r²SCAN+rVV10. The guest is counted from ½ H2, in the gas, and the atom that it replaces from solid Al, which needn't be in equilibrium with this compound.", "search": "One Al atom was replaced in each of 3 of its planes. At each site, PET-MAD relaxed 32 starts up to 1.5 Å off the site, and DFT the lowest one or two that stayed within 2.4 Å of it and left the other atoms on theirs. Any structure in which whole planes of the film had slid was set aside, even if lower, since these values are for the unfaulted film. The guest may be lower between the atoms, on top of the face, or where a neighbour has filled the site, none of which is sought here, and nor is any barrier.", "known_errors": ["Our check against measurements, mostly quoted ones, had only lone atoms in pure metals, with no halogen and only two on a lattice site. It added the interstitials' zero-point energies. For the deepest H's energy against the enthalpy of solution in the bulk, in 14 cases (H), rev-vdW-DF2 was off by a mean 0.11 eV (24% of their mean size), and by 21% in the changes between them, which met our mark. The first figure is 42% in RPBE, 52% in BEEF-vdW and 23% in r²SCAN+rVV10. For the face's state against the deepest, beside the enthalpy of segregation, in 15 cases (C, S, Si and H), rev-vdW-DF2 was off by a mean 0.29 eV (23% of their mean size), and by 56% in the changes between them, which missed our mark. The first figure is 25% in RPBE, 25% in BEEF-vdW and 30% in r²SCAN+rVV10. Those on a lattice site were off by 0.70 eV (50%) and 0.75 eV (79%), against measurements that we had marked beforehand as weak.", "In random samples, the differences between a case's states and tops moved by a mean 0.01 eV (1% of their mean size) and at most 0.10 eV, in 174 cases, with two more k-points each way in rev-vdW-DF2. Lone atoms' formation energies then moved by a mean 0.01 eV (1% of their mean size) and at most 0.14 eV, in 171 cases. The Bader charges' grid wasn't tested.", "Our DFT code, a second code with its own datasets, differed on the energies between states and tops by a mean 0.02 eV (1% of their mean size) and at most 0.14 eV, in 122 cases, and in r²SCAN+rVV10 by a mean 0.02 eV (1% of their mean size) and at most 0.15 eV, in 122 cases. It didn't repeat the formation energies.", "On lattice sites, a larger slab moved those differences in rev-vdW-DF2 by a mean 0.11 eV (13% of their mean size) and at most 0.53 eV, in 18 cases, and the formation energies by a mean 0.09 eV (5% of their mean size) and at most 0.59 eV, in 20 cases.", "Between the atoms, a larger slab moved those differences in rev-vdW-DF2 by a mean 0.08 eV (4% of their mean size) and at most 0.37 eV, in 9 cases, and the formation energies by a mean 0.05 eV (4% of their mean size) and at most 0.20 eV, in 9 cases.", "With three times the starts, on the same potential, 1 of 119 states and 1 of 15 tops were new or over 0.05 eV lower."], "sites": [{"site_under_the_outermost_atoms_Å": 0.0, "the_guest_lies": "at the side of the vacancy, whose own cost these energies include", "formation_energy_eV": {"rev-vdW-DF2": 1.76, "RPBE": 1.83, "BEEF-vdW": 1.86, "r²SCAN+rVV10": 1.96, "range": "0.20 eV, 11% of their mean size", "signs": "agree"}, "energy_over_that_at_5.8_Å_eV": {"rev-vdW-DF2": -2.21, "RPBE": -2.11, "BEEF-vdW": -2.25, "r²SCAN+rVV10": -2.29, "range": "0.18 eV, 8% of their mean size", "signs": "agree"}, "in_rev-vdW-DF2": {"move_off_the_site_Å": 0.92, "height_over_the_clean_face's_outermost_atoms_Å": -0.8, "nearest_neighbours_Å": {"Ru": [1.82, 1.82], "Al": [2.1]}, "bader_charge_e": -0.2, "largest_move_of_a_film_atom_Å": 0.06, "it_and_its_neighbours_Å": "H 0.00 0.00 -0.80; Ru -1.74 -0.32 -1.24; Ru 0.33 1.74 -1.24; Al 0.32 -0.32 -2.85"}}, {"site_under_the_outermost_atoms_Å": 2.8, "the_guest_lies": "at the side of the vacancy, whose own cost these energies include", "formation_energy_eV": {"rev-vdW-DF2": 3.76, "RPBE": 3.75, "BEEF-vdW": 3.9, "r²SCAN+rVV10": 4.06, "range": "0.31 eV, 8% of their mean size", "signs": "agree"}, "energy_over_that_at_5.8_Å_eV": {"rev-vdW-DF2": -0.21, "RPBE": -0.19, "BEEF-vdW": -0.2, "r²SCAN+rVV10": -0.19, "range": "0.02 eV, 10% of their mean size", "signs": "agree"}, "in_rev-vdW-DF2": {"move_off_the_site_Å": 1.12, "height_over_the_clean_face's_outermost_atoms_Å": -3.82, "nearest_neighbours_Å": {"Ru": [1.81, 1.81], "Al": [2.09]}, "bader_charge_e": -0.2, "largest_move_of_a_film_atom_Å": 0.14, "it_and_its_neighbours_Å": "H 0.00 0.00 -3.82; Ru 0.35 1.72 -4.28; Ru -1.72 -0.35 -4.28; Al 0.35 -0.35 -5.85"}}, {"site_under_the_outermost_atoms_Å": 5.8, "the_guest_lies": "at the side of the vacancy, whose own cost these energies include", "formation_energy_eV": {"rev-vdW-DF2": 3.97, "RPBE": 3.94, "BEEF-vdW": 4.11, "r²SCAN+rVV10": 4.25, "range": "0.31 eV, 8% of their mean size", "signs": "agree"}, "in_rev-vdW-DF2": {"move_off_the_site_Å": 1.12, "height_over_the_clean_face's_outermost_atoms_Å": -5.81, "nearest_neighbours_Å": {"Ru": [1.79, 1.79], "Al": [2.15]}, "bader_charge_e": -0.17, "largest_move_of_a_film_atom_Å": 0.11, "it_and_its_neighbours_Å": "H 0.00 0.00 -5.81; Ru 0.99 -0.30 -4.35; Ru 0.99 -0.30 -7.28; Al 1.08 1.85 -5.81"}}], "run_times": ["rev-vdW-DF2 single points on a crystal at several volumes in VASP, 2 runs (1 to 2 atoms): 364 to 379 s each on 16 vCPUs (AMD EPYC).", "RPBE single points on a crystal at several volumes in VASP, 2 runs (1 to 2 atoms): 19 to 29 s each on 16 vCPUs (AMD EPYC).", "BEEF-vdW single points on a crystal at several volumes in VASP, 2 runs (1 to 2 atoms): 347 to 378 s each on 16 vCPUs (AMD EPYC).", "r²SCAN+rVV10 single points on a crystal at several volumes in VASP, 2 runs (1 to 2 atoms): 96 to 100 s each on 16 vCPUs (AMD EPYC).", "a search with the learned potential PET-MAD, 4 runs (72 atoms): 42 to 66 s each on 16 vCPUs (AMD EPYC).", "rev-vdW-DF2 relaxation of a slab in VASP, with the learned potential PET-MAD choosing the steps, 8 runs (72 atoms): 675 to 1,344 s each on 16 vCPUs (AMD EPYC, Intel Xeon).", "rev-vdW-DF2 single point on a slab in VASP, with Bader's charges by critic2, 5 runs (72 atoms): 642 to 736 s each on 16 vCPUs (AMD EPYC, Intel Xeon).", "RPBE, BEEF-vdW and r²SCAN+rVV10 single points on a slab in VASP, 4 runs (72 atoms): 2,734 to 3,915 s each on 16 vCPUs (AMD EPYC, Intel Xeon).", "rev-vdW-DF2 test for spin in VASP, 4 runs (72 atoms): 2,073 to 2,915 s each on 16 vCPUs (AMD EPYC, Intel Xeon).", "rev-vdW-DF2 relaxation of a molecule, and its single points in four functionals, in VASP (2 atoms): 132 s on 16 vCPUs (AMD EPYC)."]}